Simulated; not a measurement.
{"formula": "RhPd3Si2", "space_group": "Pmc2_1", "property": "optical response and colour of a metal", "method": {"name": "r²SCAN", "program": "dft", "known_error": "In our tests on 21 metals, its reflectance near 633 nm missed the measured one by 4 percentage points in the median, but by 19 to 28 in copper, TiN and AuAl₂, and in an earlier test by 38 in VN."}, "notes": ["The spectrum is that of independent particles, without local fields or spin–orbit coupling. The free electrons' damping isn't calculated, but taken as 0.1 eV. The transitions between bands are smeared by 0.1 eV, and their lifetimes, which would smooth peaks and dips, are left out.", "A reflectance is a flat surface's at normal incidence, and the colour is that of its mirror reflection in daylight. They and ε are means over polarisations. The film is free-standing and has that mean ε, and the sunlight is AM1.5G. The sphere is far smaller than the wavelength, and a value for a range is a mean over photon energy.", "The lowest plasmon is taken as the first energy at which ε₁ rises through zero with an ε₂ under 2, or under 5 if that zero is sharp. The strongest peak of energy loss can lie far higher. Over 8 eV ε₁ often grazes zero, so the plasmon can be many eV wide, and another zero could have counted. Its energy hasn't been tested against measurement."], "structure": {"cell": {"a": 3.82, "b": 7.37, "c": 5.913}, "sites": [["Rh", "2a", 0, 0.081, 0], ["Pd", "2a", 0, 0.321, 0.3826], ["Pd", "2b", 0.5, 0.1852, 0.6695], ["Pd", "2b", 0.5, 0.4172, 0.0592], ["Si", "2a", 0, 0.3637, 0.7925], ["Si", "2b", 0.5, 0.1246, 0.2649]], "relaxed_in": "r²SCAN", "starting_structure": "a calculated one from the Alexandria database"}, "values": {"unscreened_plasma_energy_of_free_electrons_eV": 3.37, "least_unscreened_plasma_energy_over_polarisations_eV": 2.4, "polarisation_of_plasmon_and_onset": "along a", "lowest_plasmon_eV": 17.94, "interband_onset_eV": null, "reflectance_percent": {"450 nm": 47, "550 nm": 50, "633 nm": 51, "650 nm": 52}, "permittivity_at_633_nm": {"ε1": 2.9, "ε2": 19}, "interband_ε2": {"0.5 eV": 50, "0.75 eV": 31, "1 eV": 24, "1.25 eV": 26, "1.5 eV": 27, "2 eV": 18, "3 eV": 15, "5 eV": 7.8}, "colour_CIELAB": {"L*": 76, "a*": -1, "b*": 3, "C*": 3}, "sunlight_absorbed_by_an_opaque_piece_percent": 46, "daylight_through_a_10_nm_film_percent": 24, "width_of_hyperbolic_range_eV": 0.0, "absorption_of_a_small_sphere_in_water_um2_per_um3": {"400 to 700 nm": 14, "700 to 1350 nm": 5.0}, "mean_interband_ε2_from_800_to_2500_nm": 29}, "ground_state": {"method": "r²SCAN", "program": "dft", "energy_above_hull_meV_per_atom": 15, "magnetic_order": "none"}, "notes_on_the_results": {"notes": ["The free electrons' plasma energy is 3.37 eV (4.2 along a, 2.4 along b and 3.3 along c). The plasmon is given for light polarised along a, where the crystal conducts best. That polarisation's ε₁ first rises through zero at 1.01 eV, but with an ε₂ of 18 that is too damped to count as a plasmon. The lowest zero that is sharp, or has little loss, is the plasmon at 17.94 eV.", "For light polarised along a, the ε₂ of the transitions between bands is already over 1 at 0.3 eV, the lowest energy that is looked at, so no onset is given. A clear window, in which it stays under 1 just above the plasmon, is looked for only where the plasmon lies under 5 eV.", "The absorption of a small sphere of it in water has no strong, clear peak between 0.5 and 5 eV, but rises to 54 μm² per μm³ by 5 eV. The sphere's plasmon needs ε₁ near −3.5 and a small ε₂.", "From 5.01 eV to 5.80 eV, ε₁ is negative for one polarisation and positive for another, and that is the widest of several such stretches. But to count as hyperbolic it has to be larger in size than ε₂ in both, and no such range is 0.05 eV wide. Within that stretch it comes nearest at 5.56 eV, where ε is 0.34 + 7.1i along a, −0.46 + 6.9i along b and 1.1 + 6.8i along c."]}, "run_times": {"this_property": ["r²SCAN single point with independent-particle optics (12 atoms, 360 k-points, 180-point k-mesh for the optics, 172 bands, k·p interpolation between the k-points): 3.8 min on 4 vCPUs (AMD EPYC)."]}}